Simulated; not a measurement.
{"formula": "TlMnBr4", "space_group": "P-1", "property": "magnetic ground state among collinear orders", "method": {"name": "r²SCAN+U+rVV10 (U = 1.7 eV on Mn)", "program": "dft", "known_error": "On oxides and halides with a U in our tests, it told rightly whether a magnet has a net moment or is an antiferromagnet in 158 of 184, missed measured ordered moments by 0.3 μB on average, and gave an order to 10 of 11 that really have none. Its competing phases and elements may have used any of our builds. Put on one zero, their energies agreed within 0.13 meV per atom in nine of ten, but about one magnetic run in fifty ended in another state."}, "notes": ["The moments are spins alone, and a site's is that within a sphere whose radius is about 0.4 of its atom's shortest bond.", "A label such as Br1 counts that element's sites, in the structure's order.", "The values with spin–orbit coupling rest on a further run, with no atom moved and the spins started along c. All the others leave it out.", "In our tests on five chlorides and bromides, the gap in r²SCAN with a U was up to 1.5 eV too narrow."], "caution": "Some of these results are doubtful; see the notes after them.", "structure": {"cell": {"a": 3.959, "b": 6.2, "c": 8.161, "alpha": 110.97, "beta": 90.32, "gamma": 102.14}, "sites": [["Tl", "1a", 0, 0, 0], ["Mn", "1f", 0.5, 0, 0.5], ["Br", "2i", 0.1449, 0.2437, 0.4269], ["Br", "2i", 0.3988, 0.7151, 0.1904]], "relaxed_in": "r²SCAN+U+rVV10 (U = 1.7 eV on Mn)", "starting_structure": "a calculated one from the Alexandria database"}, "values": {"magnetic_order": "antiferromagnetic", "kind_of_order_is_decided_in_this_method": true, "net_moment_μB_per_formula_unit": 0.0, "site_moments_μB": {"Mn": [4.01, -4.01], "Br1": [0.1, -0.1], "Br2": [0.06, -0.06]}, "with_spin_orbit": {"sizes_of_spin_moments_μB": {"Mn": 4.01}}, "without_it_on_the_same_k_points": {"sizes_of_spin_moments_μB": {"Mn": 4.01}}, "list_of_orders": [{"order": "the ground state's order (spins opposed in all of the Mn–Mn pairs at 3.95 Å, all at 6.21 Å and none at 8.17 Å)", "energy_meV_per_magnetic_atom": -2.7}, {"order": "spins opposed in all of the Mn–Mn pairs at 3.95 Å, half at 6.21 Å and none at 8.17 Å", "energy_meV_per_magnetic_atom": -2.4}, {"order": "spins opposed in all of the Mn–Mn pairs at 3.95 Å, none at 6.21 Å and none at 8.17 Å", "energy_meV_per_magnetic_atom": -2.3}, {"order": "spins opposed in all of the Mn–Mn pairs at 3.95 Å, half at 6.21 Å and half at 8.17 Å", "energy_meV_per_magnetic_atom": -2.3}, {"order": "parallel spins", "energy_meV_per_magnetic_atom": 0}]}, "ground_state": {"method": "r²SCAN+U+rVV10", "program": "dft", "energy_above_hull_meV_per_atom": 120}, "notes_on_the_results": {"notes": ["By their coarse meshes of k-points, the list's energies can be several meV off.", "Spins are opposed in all of the Mn–Mn pairs at 3.96 Å. The spins form alternating (1 −1 0) layers, 3.6 Å apart.", "This is the lowest state found from 15 collinear starts. The list's distances and energies, per Mn, are from rougher runs with fewer k-points, on the structure relaxed from parallel spins. With the two compared states relaxed and with the full k-points, this state lies 4.2 meV per Mn below parallel spins. The list leaves out further states, from −2.2 up.", "The electrons with a U may settle in several states, and this is the lowest that a search found in this cell."]}}